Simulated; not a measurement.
{"formula": "TaO(PO4)", "space_group": "Cc", "property": "second-order optical susceptibility", "method": {"name": "r²SCAN perturbation theory to third order, for the electrons at low frequency with the ions held", "program": "The DFT code, with our own scripts for the figures over directions", "known_error": "In our tests on 17 crystals with gaps over 1.5 eV in r²SCAN, a main entry was typically 15% from the one measured with infrared light and at worst 3 times it, in NaNO₂, and small entries were far rougher."}, "notes": ["The response has local fields but no excitons, and keeps r²SCAN's own gap, which is about 4.3 eV on its k-mesh, though a mesh can miss the band edges.", "d is half of χ⁽²⁾, in Voigt's notation with x along a, y along b and z normal to both. Symmetry, and Kleinman's at low frequency, gives the entries that aren't listed, and all change sign in the inverted crystal.", "A powder's d is Kurtz and Perry's root mean square over orientations, which ignores phase matching. The largest d is a size, without its sign.", "Miller's ratio is the powder's d over the cube of the mean linear susceptibility.", "A direction in square brackets is a lattice vector's.", "The values leave out spin–orbit coupling.", "The remaining notes are on the crystal's structure and ground state.", "In a wide-gap oxide of Ti, V, Nb, Ta, Mo or W, the gap in r²SCAN is typically 0 to 15% below the measured edge of absorption, by our tests."], "caution": "The crystal's structure or ground state is in some doubt; see the notes after the results.", "structure": {"cell": {"a": 7.442, "b": 7.404, "c": 7.486, "beta": 120.39}, "sites": [["Ta", "4a", 0, 0.247, 0], ["P", "4a", 0.2432, 0.3734, 0.7435], ["O", "4a", 0.0731, 0.4941, 0.5761], ["O", "4a", 0.149, 0.2538, 0.8406], ["O", "4a", 0.2447, 0.1791, 0.2448], ["O", "4a", 0.337, 0.2547, 0.6453], ["O", "4a", 0.4144, 0.4925, 0.9125]], "relaxed_in": "r²SCAN", "starting_structure": "a calculated one from the Open Quantum Materials Database"}, "values": {"powder_d_pm_per_V": 3.52, "largest_d_with_pump_and_harmonic_polarised_alike_pm_per_V": 7.66, "light_polarised_for_that_d": "along [101]", "d_pm_per_V": {"d33": -5.61, "d13": -2.33, "d11": -1.81, "d31": -1.8, "d32": -0.49, "d12": -0.22}, "refractive_indices_for_light_polarised": {"along b": 1.804, "at θ = 61° from z and φ = 180° from x": 1.855, "at θ = 29° from z and φ = 0° from x": 2.085}, "miller_ratio_pm_per_V": 0.183}, "ground_state": {"method": "r²SCAN", "program": "dft", "energy_above_hull_meV_per_atom": 20, "magnetic_order": "none"}, "notes_on_the_results": {"notes": ["The remaining notes are on the crystal's structure and ground state.", "The crystal lies 20 meV per atom above another structure of this formula, one from the Materials Project in space group Pnma."]}, "run_times": {"this_property": ["r²SCAN DFPT Raman tensors and χ⁽²⁾ with their ground state (14 atoms, 3×3×3 k-mesh, 144-point k-mesh for the density and further k-points of its own for the field's response): 1.9 min on 16 vCPUs (Intel Xeon)."]}}